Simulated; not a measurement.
{"formula": "SrAuIn6", "space_group": "P4/mmm", "property": "plasma frequency and Fermi velocity", "method": {"name": "r²SCAN", "program": "The DFT code and BoltzTraP2 26.3.1", "known_error": "In our tests on 28 metals, its plasma frequencies missed the measured ones by 13% in the median and were mostly too high, most of all in the magnets Fe and FeSn, at 1.7 and 2.6 times the measured."}, "notes": ["BoltzTraP2 interpolated the bands from 4200 irreducible k-points. The sums over the Fermi surface are at 300 K, without spin–orbit coupling. The plasma frequency is Drude's, unscreened. All electrons are taken to have one mean free path λ, which isn't calculated. Correlations that make electrons heavier are left out."], "structure": {"cell": {"a": 4.859, "c": 9.129}, "sites": [["Sr", "1a", 0, 0, 0], ["Au", "1b", 0, 0, 0.5], ["In", "2h", 0.5, 0.5, 0.151], ["In", "4i", 0, 0.5, 0.3314]], "relaxed_in": "r²SCAN", "starting_structure": "a calculated one from the Alexandria database"}, "values": {"plasma_frequency_eV": 5.06, "rms_fermi_velocity_1e5_m_per_s": 9.71, "resistivity_times_mean_free_path_1e-16_ohm_m2": 19.4, "lowest_plasma_frequency_eV": 3.96, "highest_plasma_frequency_eV": 5.53, "resistivity_times_mean_free_path_along_best_axis_1e-16_ohm_m2": 16.6, "resistivity_times_mean_free_path_along_worst_axis_1e-16_ohm_m2": 29.3}, "ground_state": {"method": "r²SCAN", "program": "dft", "energy_above_hull_meV_per_atom": 10, "magnetic_order": "none"}, "notes_on_the_results": {"notes": ["The plasma frequency is 5.53 eV in the ab plane and 3.96 along c, with a root mean square of 5.06. On their own k-mesh, these sums have 0.28 states per eV and atom at the Fermi level.", "The resistivity times λ is 16.6 × 10⁻¹⁶ Ω m² in the ab plane and 29.3 along c, with a harmonic mean of 19.4."]}, "run_times": {"this_property": ["r²SCAN single point with band energies, 2 runs (8 atoms, 192 k-points): 19 s (bands at 50 k-points) and 27 s (bands at 105 k-points) on 4 vCPUs (AMD EPYC).", "r²SCAN single point with band energies, 10 runs (8 atoms, 192 k-points): from 12 s (bands at 243 k-points) to 42 s (bands at 2,100 k-points) on 16 vCPUs (AMD EPYC), summing to 4.2 min.", "BoltzTraP2, band interpolation and Boltzmann transport, 5 runs (8 atoms, 4 bands): from 6 s (243 irreducible k-points) to 23 s (1,575 irreducible k-points) on 4 vCPUs (AMD EPYC), summing to 55 s.", "BoltzTraP2, band interpolation and Boltzmann transport (8 atoms, 4 bands, 4,200 irreducible k-points): 80 s on 32 vCPUs (Intel Xeon).", "Together these used 2.0 vCPU-hours."]}}